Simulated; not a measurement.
{"formula": "CdZn3S4", "space_group": "P-43m", "property": "Seebeck coefficient against doping and temperature", "of": {"carriers": "electrons"}, "method": {"name": "Boltzmann equation at a constant relaxation time, on HSE06's bands with spin–orbit coupling, as our own script fitted them to its levels and r²SCAN's", "program": "The DFT code and BoltzTraP2 26.3.1"}, "notes": ["BoltzTraP2 interpolated the bands from 105 k-points that symmetry leaves distinct, and misses further points near the edges by about 1 meV.", "Each mass is that of one parabolic band with as many electrons and the same conductivity or Seebeck coefficient.", "While one sign of carrier conducts, the coefficient depends on how the relaxation time changes with energy, and not on its length. The second set of values has scattering in proportion to the density of states, which in doped crystals missed measurements by more, nearly always falling short, and sometimes had the wrong sign.", "The highest power factor is sought among the dopings of 10¹⁷ to 10²¹ per cm³ that give the coefficient the carriers' own sign, and leave the Fermi level within 0.5 eV of the gap.", "Doping only moves the Fermi level in the static crystal's bands, which is crude at 10²¹ per cm³. Phonon drag and polarons are left out, and whether the crystal can be so doped or so heated isn't calculated.", "The remaining notes are on the crystal's structure and ground state.", "The gap in r²SCAN is typically 20 to 30% too narrow, by our tests."], "caution": "Some of these results are doubtful; see the notes after them.", "structure": {"cell": {"a": 5.511}, "sites": [["Cd", "1a", 0, 0, 0], ["Zn", "3c", 0, 0.5, 0.5], ["S", "4e", 0.2625, 0.2625, 0.2625]], "relaxed_in": "r²SCAN", "starting_structure": "a calculated one from the Materials Project"}, "values": {"net_doping_per_cm3": [1e+18, 1e+19, 1e+20, 1e+21], "seebeck_coefficient_microvolt_per_K": {"300 K": [-286, -115, -30, null], "600 K": [-375, -188, -59, null], "900 K": [-430, -238, -87, null]}, "seebeck_coefficient_with_scattering_by_density_of_states_microvolt_per_K": {"300 K": [-237, -79, -13, null], "600 K": [-324, -142, -28, null], "900 K": [-375, -186, -44, null]}, "conductivity_over_relaxation_time_1e18_per_ohm_m_s": {"300 K": [0.14, 1.3, 11, null], "600 K": [0.13, 1.3, 11, null], "900 K": [0.13, 1.2, 11, null]}, "fermi_level_above_the_conduction_band_bottom_eV": {"300 K": [-0.02, 0.08, 0.35, null], "600 K": [-0.09, 0.05, 0.34, null], "900 K": [-0.19, 0.0, 0.33, null]}, "conductivity_mass_in_electron_masses": {"300 K": [0.2, 0.21, 0.25, null], "600 K": [0.21, 0.22, 0.26, null], "900 K": [0.22, 0.23, 0.26, null]}, "seebeck_mass_in_electron_masses": {"300 K": [0.2, 0.2, 0.21, null], "600 K": [0.2, 0.2, 0.22, null], "900 K": [0.2, 0.21, 0.22, null]}, "highest_power_factor_over_relaxation_time_1e10_W_per_m_K2_s": {"300 K": 1.8, "600 K": 4.9, "900 K": 8.8}, "doping_at_that_power_factor_per_cm3": {"300 K": 7e+18, "600 K": 2e+19, "900 K": 4e+19}, "seebeck_coefficient_at_that_power_factor_microvolt_per_K": {"300 K": -134, "600 K": -135, "900 K": -135}, "gap_of_these_bands_eV": 2.92}, "ground_state": {"method": "r²SCAN", "program": "dft", "energy_above_hull_meV_per_atom": 18, "magnetic_order": "none"}, "notes_on_the_results": {"notes": ["The bands are r²SCAN's, corrected by a fit to HSE06's own levels at 44 k-points. Near the edges the fit misses a point that is left out of it by about 2 meV, on average.", "The bands have a gap of 2.92 eV, against a gap of 2.28 eV in r²SCAN with spin–orbit coupling.", "Within 0.3 eV of their bottom, the conduction bands have minima at Γ (one valley).", "A null Seebeck coefficient at one doping is where the Fermi level would lie over 0.5 eV beyond the gap, which wasn't calculated."], "on_the_method": {"known_error": "In our only tests with gaps over 1 eV in r²SCAN, on three oxides and TiCoSb, whose gaps reach 2.2 eV, it fell short of all 14 measured coefficients, typically by a third."}}, "run_times": {"this_property": ["r²SCAN+SOC single point with band energies, 3 runs (8 atoms, 54 k-points): from 15 s (bands at 2 k-points) to 23 s (bands at 19 k-points) on 4 vCPUs (AMD EPYC), summing to 53 s.", "r²SCAN+SOC single point with band energies, 2 runs (8 atoms, 54 k-points): 17 s (bands at 57 k-points) and 18 s (bands at 53 k-points) on 16 vCPUs (AMD EPYC).", "Gaussian-process model of a hybrid's correction to the bands, 3 runs: 2 to 3 s each on 4 vCPUs (AMD EPYC), summing to 7 s.", "HSE06+SOC single point with band energies, 2 runs (8 atoms, 32 k-points, light settings): 2.3 min (bands at 17 k-points) and 3.1 min (bands at 21 k-points) on 16 vCPUs (AMD EPYC).", "BoltzTraP2, band interpolation and Boltzmann transport (8 atoms, 18 bands, 105 irreducible k-points): 10 s on 4 vCPUs (AMD EPYC).", "BoltzTraP2, band interpolation and search for valleys (8 atoms, 18 bands, 105 irreducible k-points): 4 s on 4 vCPUs (AMD EPYC).", "Together these used 1.7 vCPU-hours."]}}